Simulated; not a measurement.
{"formula": "Cu2CdSiTe4", "space_group": "I-42m", "property": "point defect", "of": {"defect": "Cu on Si's site"}, "method": {"name": "r²SCAN+rVV10 supercell at one k-point, searched from several starting structures in PBEsol, corrected for its size, and set against HSE06's band edges", "program": "VASP 6.6.1, with our DFT code for the band edges and the permittivity, and pydefect 0.10.1 for the correction", "known_error": "This sort of defect wasn't checked systematically, but donors' levels deeper than 0.1 eV were 0.4 eV from measured ones on average, and anion vacancies' 0.6 eV; formation energies were 0.5 eV off for Schottky and Frenkel pairs, nearly all in halides, and a like calculation of neutral oxygen vacancies was 0.8 eV off."}, "notes": ["Charges from +1 to −3 were calculated, in a supercell of 48 atoms whose images lie 11.3 Å apart. There, at one mean-value k-point, away from Γ, VASP relaxed 14 defect structures with PBEsol, and then, with r²SCAN+rVV10, the best at each charge that the defect held. A relaxation stops, often at its first step in the second functional, once it is predicted to gain under 4 meV more in the first or 8 meV in the second, and that gain is counted. One that runs out of steps may have up to 50 meV left. The size correction (after Kumagai and Oba) uses a static permittivity of 12.4 to 12.6 by axis.", "Where Cu has a partly filled d or f shell, its levels are less sure, since r²SCAN misplaces such a shell.", "Each charge's spin was chosen in PBEsol, at a k-point that splits degenerate levels, so a higher one may be the true one. Only the nearest neighbours are listed, so longer bonds may be left out.", "The remaining notes are on the crystal's structure and ground state.", "r²SCAN+rVV10 puts Cu's and Ag's filled d levels too high, so such a compound's gap is typically 0.6 to 1.1 eV too narrow, and can close.", "With spin–orbit coupling a gap in r²SCAN+rVV10 is usually too narrow, so it needn't be nearer the real one than the gap without."], "caution": "Some of these results are doubtful; see the notes after them.", "values": {"host_band_gap_eV": 1.29, "stable_charges": null, "transition_levels": [{"charges": "0/-1", "above_valence_band_eV": null, "below_conduction_band_eV": null}, {"charges": "-1/-2", "above_valence_band_eV": null, "below_conduction_band_eV": null}], "formation_energy_with_fermi_level_at_valence_band_top_eV": {"0": null, "-1": null, "-2": 2.28, "-3": 3.66}, "formation_energy_with_fermi_level_in_mid_gap_eV": null, "growth_for_these_energies": {"favours_the_defect": "most", "chemical_potentials_from_elements_at_0_K_eV": {"Cu": -0.1, "Si": -0.02}, "in_equilibrium_with": ["the phases into which the crystal would decompose, in its place", "solid CdTe from the Materials Project", "solid Cu₃SiTe₄ from Alexandria"]}, "unpaired_electrons": {"-1": 2, "-2": 1}}, "structure": {"cell": {"a": 6.116, "c": 11.785}, "sites": [["Cu", "4d", 0, 0.5, 0.25], ["Cd", "2a", 0, 0, 0], ["Si", "2b", 0, 0, 0.5], ["Te", "8i", 0.2299, 0.2299, 0.3652]], "relaxed_in": "r²SCAN+rVV10", "starting_structure": "a calculated one from the Materials Project"}, "ground_state": {"method": "r²SCAN+rVV10", "program": "our DFT code", "energy_above_hull_meV_per_atom": 8, "magnetic_order": "none"}, "notes_on_the_results": {"notes": ["Aligned by the mean electrostatic potential, HSE06's valence-band top lies 0.43 eV below r²SCAN+rVV10's, and its conduction-band bottom 0.12 eV above r²SCAN+rVV10's, whose gap is 0.75 eV with the supercell's settings. These values leave out spin–orbit coupling, which narrows the ground state's gap by 0.17 eV. Unless it is said below, a deep level stays put while those edges move, so its depth changes by that edge's shift.", "The level (0/−1) isn't given: a further hole may well be held like the one before it, but this method can't show how deeply. It isn't known whether the defect can turn positive.", "At a charge of −2, with one unpaired electron and 37% of the atoms' spin on one Cu and two Te, it has 4 Te at 2.54 Å, where Si had 4 Te at 2.55 Å. At a charge of −1, with two unpaired electrons and 36% of the atoms' spin on one Cu and three Te, it has 4 Te at 2.51 to 2.55 Å, where Si had 4 Te at 2.55 Å.", "These energies put the crystal 8 meV per atom above its competing phases of other formulas, which is within the functional's error, so it is taken as level with them, which narrows the chemical potentials' range or fixes them.", "The following capture's numbers are only for information, and aren't settled, since the energy of one of its two charges isn't. At a charge of −2 the defect can capture a hole from the valence-band top, which frees 0.88 eV. The atoms then move, by 1.9 amu^½ Å in mass-weighted distance, and give 0.03 eV to phonons, so the emission peaks at 0.85 eV. They relax too little within the cell for the phonons' energy to be told from noise, but by a classical estimate the band is 0.10 eV wide at half its height at 300 K. As it came, that energy is 16 meV, for a Huang–Rhys factor of 2.0, which is only for information. The two states' parabolas cross 5.6 eV up, which is the classical barrier to capture without light. Any error in HSE06's gap passes into these energies. With so little relaxation the barrier can't be told from noise either. In our tests in GaN, this method's emission peaks were 0.15 to 0.9 eV too low.", "This method gives each carrier all of its band edge's move from r²SCAN to HSE06, or none of it, though a carrier may really take a part. Carriers that several atoms near the defect share are given none, which may leave the calculated state too low at a charge of 0, −1 and −2. Carriers in a wide orbital are given all of it, which raises the calculated state by 1.7 eV at a charge of +1, and may be too much. So the energy at a charge of +1, 0 or −1 turns on that, and isn't settled. That leaves the list of stable charges, the formation energy in mid-gap and the levels (0/−1) and (−1/−2) unsettled.", "These further numbers aren't settled. By r²SCAN+rVV10's own states, at +1, 0, −1, −2 and −3, (0/−1) lies 0.19 eV inside the valence band. A carrier in a wide orbital is counted from its band edge there, and moves with it from r²SCAN to HSE06. The energy of so spread a hole depends on the cell. At its one k-point, the perfect crystal's highest filled level lies 0.15 eV below the valence-band top.", "The closed shell at a charge of −3 didn't come out stable, but may be, since in r²SCAN the size correction and the valence-band top's move to HSE06's come to over two thirds of its level's height.", "These numbers aren't settled, and are only for information. The charges that came out stable are 0, −1 and −2. With the Fermi level at the valence-band top, the formation energy came out at 2.15 eV at a charge of +1, 1.35 eV or less at 0 and 1.40 eV at −1. A bound isn't a run's energy, but that of the next charge with a weakly bound carrier added. Counted from the valence-band top, the runs put the level (−1/−2) at 0.88 eV. In mid-gap the formation energy came out at 0.75 eV.", "With the Fermi level less than 0.15 eV below the conduction-band bottom its energy is below zero, so it would form until it had pushed the Fermi level back."]}, "run_times": {"this_property": ["Our DFT code, r²SCAN single point, 2 runs (8 atoms): 11 s (75 k-points) and 17 s (200 k-points) on 4 vCPUs (Intel Xeon).", "Our DFT code, r²SCAN single point with band energies, 3 runs (8 atoms, 5×5×5 k-mesh): from 7 s (bands at 4 k-points) to 17 s (bands at 70 k-points) on 4 vCPUs (AMD EPYC), summing to 32 s.", "Our DFT code, HSE06 single point with band energies (8 atoms, 75 k-points, bands at 3 k-points): 75 s on 16 vCPUs (Intel Xeon).", "Our DFT code, r²SCAN DFPT Γ-point phonons, permittivity and Born charges with their ground state (8 atoms, 200 k-points, further k-points of its own for the field's response): 4.3 min on 4 vCPUs (Intel Xeon 6975P-C).", "pydefect, finite-size charge corrections, 17 runs: 1 to 3 s each on 4 vCPUs, summing to 36 s.", "Its runs, timed or not, include those on the perfect crystal, and any on an element, but not those behind its hull of competing phases."]}}